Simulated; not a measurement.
{"formula": "Mg2V3O8", "space_group": "C2/m", "property": "band gap and magnetic moments under pressure", "method": {"name": "r²SCAN+U (U = 1 eV on V), from cells of slightly less and more volume with the shape and atoms relaxed, at 0 K", "program": "dft", "known_error": "In our tests of r²SCAN on nine mostly stiff crystals without moments, the gap's dE/d ln V was on average 1.0 eV from the measured one and its dE/dP 7 meV per GPa, though a soft crystal's error per GPa can be many times that, and those tests say nothing of a magnet's slopes."}, "notes": ["The remaining notes are on the crystal's structure and ground state.", "r²SCAN+U can choose the wrong magnetic order, or give one to a crystal that really has none.", "A U can give moments to a compound with one d electron that really has none, as it does the metal SrVO₃, and VO₂, whose ions really pair."], "caution": "The crystal's structure or ground state is in some doubt; see the notes after the results.", "structure": {"cell": {"a": 10.41, "b": 5.891, "c": 4.78, "beta": 111.38}, "sites": [["Mg", "4i", 0.2724, 0, 0.8414], ["V", "2a", 0, 0, 0], ["V", "4h", 0, 0.2765, 0.5], ["O", "4i", 0.1053, 0, 0.4023], ["O", "4i", 0.3922, 0, 0.5847], ["O", "8j", 0.116, 0.2263, 0.8941]], "relaxed_in": "r²SCAN+U (U = 1 eV on V)", "starting_structure": "a calculated one from the Alexandria database"}, "values": {"gap_slope_with_pressure_meV_per_GPa": -15.4, "gap_slope_with_log_volume_eV": 2.23, "least_direct_gap_slope_with_log_volume_eV": 1.84, "log_moment_slope_with_log_volume": 0.83, "hydrostatic_bulk_modulus_GPa": 145}, "ground_state": {"method": "r²SCAN+U", "program": "dft", "energy_above_hull_meV_per_atom": 51, "band_gap_eV": 0.86, "magnetic_order": "antiferromagnetic"}, "notes_on_the_results": {"notes": ["With 2% less and more volume (steps of 0.02 in ln V), and the shape and atoms relaxed, in the same magnetic order, the pressure changes by +3.03 and −2.78 GPa, which is a bulk modulus of 145 GPa. Each 1% of volume changes a by 0.25%, b by 0.42% and c by 0.24%, and the angles too.", "The r²SCAN+U gap changes by −42 meV when squeezed and by +48 meV when stretched, so dE/d ln V is 2.23 eV and dE/dP is −15.4 meV per GPa.", "The least direct gap changes by −34 meV when squeezed and by +40 meV when stretched, so its dE/d ln V is 1.84 eV and its dE/dP is −12.7 meV per GPa.", "The integral of the spin density's size, which is 0.25 μB per atom, changes by −1.78% when squeezed and by +1.54% when stretched, so d ln m/d ln V is 0.83.", "The remaining notes are on the crystal's structure and ground state.", "Another structure of this formula, one from the Materials Project in space group P31c, lies 8 meV per atom below the crystal."]}, "run_times": {"this_property": ["r²SCAN+U relaxation in a fixed cell, 11 runs (26 atoms, 160 k-points, spin-polarised): from 45 s (2 steps) to 99 s (6 steps) on 16 vCPUs (AMD EPYC), summing to 13 min.", "r²SCAN+U single point with band energies, 3 runs (26 atoms, 160 k-points, bands at 64 k-points, spin-polarised): 27 to 37 s each on 16 vCPUs (AMD EPYC), summing to 97 s.", "Together these used 3.8 vCPU-hours."]}}